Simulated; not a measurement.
{"formula": "CoFeRhO4", "space_group": "P4_122", "property": "magnetic ordering temperature, exchange couplings and magnons", "method": {"name": "r²SCAN linear response, with a classical Monte Carlo", "program": "The DFT code and UppASD 6.0.2"}, "notes": ["The spins are turned slightly, with all the electrons free to relax, and the energy is mapped on E = −Σ J e·e over pairs of unit vectors, so a positive J favours parallel spins.", "In a ferrimagnet the Curie–Weiss temperature describes only the susceptibility far above the transition, and says little about the transition itself.", "The response leaves out the U with which the crystal was relaxed.", "The Curie–Weiss temperature is much rougher than an ordering temperature, and can have the wrong sign where couplings compete.", "A coupling's neighbours are the number of such pairs that an atom of its first site has, on average.", "An element's sites are numbered as they come in the structure.", "The remaining notes are on the crystal's structure and ground state.", "In our tests on oxides, the gap in r²SCAN with a U missed measured ones by 0.5 eV on average, and was about as often too wide as too narrow.", "r²SCAN+U can choose the wrong magnetic order, or give one to a crystal that really has none."], "values": {"curie_temperature_K": 290, "mean_field_temperature_K": 409, "curie_weiss_temperature_K": -324, "model_keeps_the_order": true, "magnon_bandwidth_meV": 68, "spin_wave_stiffness_meV_Å2": 390, "exchange_stiffness_pJ_per_m": 4.1, "mean_spins_with_what_they_induce_μB": {"Co": 2.85, "Fe": 4.85}, "chief_couplings": [{"pair": "Fe–Fe", "distance_Å": 2.98, "neighbours": 2, "spins": "parallel", "J_meV": 7.8}, {"pair": "Co–Fe", "distance_Å": 3.52, "neighbours": 6, "spins": "opposed", "J_meV": -16.7}, {"pair": "Co–Fe", "distance_Å": 5.49, "neighbours": 4, "spins": "opposed", "J_meV": -0.6}, {"pair": "Co–Fe", "distance_Å": 5.49, "neighbours": 2, "spins": "opposed", "J_meV": 0.2}, {"pair": "Co–Co", "distance_Å": 3.64, "neighbours": 2, "spins": "parallel", "J_meV": -2.4}, {"pair": "Co–Co", "distance_Å": 3.71, "neighbours": 2, "spins": "parallel", "J_meV": -2.1}, {"pair": "Co–Co", "distance_Å": 6.04, "neighbours": 2, "spins": "parallel", "J_meV": -1.1}]}, "measured": ["Measured on CoRhFeO4 (Fd-3m): Curie temperature 355 K."], "structure": {"cell": {"a": 5.989, "c": 8.491}, "sites": [["Co", "4c", 0.2536, 0.2536, 0.375], ["Fe", "4a", 0, 0.2468, 0], ["Rh", "4b", 0.5, 0.244, 0], ["O", "8d", 0.013, 0.2462, 0.7609], ["O", "8d", 0.2487, 0.4761, 0.9906]], "relaxed_in": "r²SCAN+U (U = 2.3 eV on Co and 2.5 eV on Fe)", "starting_structure": "a calculated one from the Open Quantum Materials Database"}, "ground_state": {"method": "r²SCAN+U", "program": "dft", "energy_above_hull_meV_per_atom": 0, "magnetic_order": "ferrimagnetic"}, "notes_on_the_results": {"notes": ["In this calculation it is an insulator. The moment on O1 (0.16 μB) counts as induced, and not as a spin. Induced moments are by Hirshfeld's partitioning.", "All of one atom's couplings add up to: Co +94.6, Fe +116 meV. In such a sum each counts as positive where it favours this order. The model fades them out between 7 and 14 Å, and each sum is of the faded ones, though the chief couplings are given whole. In the model, parallel spins lie 104 meV per spin above this order, with the structure held.", "In the model this order is stable against every small turn, so no spiral, canting or other order lies lower.", "The magnons are from linear spin-wave theory without anisotropy. Their stiffness is the geometric mean of three principal values that run from 350 to 480 meV Å².", "The response is on a k-mesh of 108 points, with a smearing of 0.05 eV.", "With the same couplings, quantum spins that all had one S would have mean-field and Curie–Weiss temperatures (S + 1)/S times as large as these classical ones. But the model's moments differ in size, and if the real spins do too, no such factor holds.", "For Cr, Mn, Fe and Ni, r²SCAN's couplings are usually too strong (judging by Alaei et al., arXiv:2504.15764). Classical spins order too low, which partly hides that in the temperature."]}, "run_times": {"this_property": ["r²SCAN single point (28 atoms, 64 k-points, spin-polarised, light settings): 3.4 min on 4 vCPUs (Intel Xeon).", "r²SCAN single point with exchange couplings (28 atoms, 108 k-points, spin-polarised): 4.3 min on 16 vCPUs (Intel Xeon).", "UppASD, classical Heisenberg Monte Carlo temperature scan with the model's ground state and spin waves (8 spins and 1,280 couplings per cell, supercells of some thousands of spins): 2.4 min on 2 vCPUs (AMD EPYC).", "Together these used 87 vCPU-minutes."]}}